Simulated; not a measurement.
{"formula": "Ag3SbS4", "space_group": "Pmn2_1", "property": "electronic permittivity and Born charges", "method": {"name": "HSE06 perturbation theory, with the ions held, on the structure from r²SCAN", "program": "dft", "known_error": "In our tests of HSE06 on 19 crystals without moments, the electronic permittivity was typically 2% from the measured one, and at worst 35% too low."}, "notes": ["The structure's stability wasn't tested in HSE06.", "The values leave out spin–orbit coupling.", "The remaining notes are on the crystal's structure and ground state.", "r²SCAN puts Cu's and Ag's filled d levels too high, so such a compound's gap is typically 0.6 to 1.1 eV too narrow, and can close."], "caution": "Some of these results are doubtful; see the notes after them.", "values": {"electronic_permittivity": null, "refractive_index": null, "principal_refractive_indices": null, "birefringence": null, "reflectance_below_the_gap": null, "electronic_polarisability_Å3_per_formula_unit": null, "electronic_permittivity_tensor": null, "born_charges_e": null}, "structure": {"cell": {"a": 8.063, "b": 7.106, "c": 6.762}, "sites": [["Ag", "2a", 0, 0.1532, 0], ["Ag", "4b", 0.2424, 0.3209, 0.4792], ["Sb", "2a", 0, 0.8233, 0.4928], ["S", "2a", 0, 0.1339, 0.6206], ["S", "2a", 0, 0.8206, 0.1428], ["S", "4b", 0.2404, 0.6618, 0.6065]], "relaxed_in": "r²SCAN", "starting_structure": "a calculated one from the Open Quantum Materials Database"}, "ground_state": {"method": "r²SCAN", "program": "dft", "energy_above_hull_meV_per_atom": 9, "magnetic_order": "none"}, "notes_on_the_results": {"notes": ["The numbers that follow are only as calculated, and are too unsure to count as results. The response to a field didn't converge with the k-points of our usual mesh, and no finer one was run.", "Electronic permittivity ε∞, with the ions held: 6.12 along a, 6.21 along b and 6.51 along c, with a mean of 6.28. Well below the gap and above the vibrations, the mean gives a refractive index of 2.506, and the birefringence is 0.077.", "Born charges in e, as means over directions: Ag1 +1.14 (principal values +0.93, +1.17 and +1.32), Ag2 +1.14, Sb +2.98 (principal values +2.68, +3.08 and +3.19), S1 −1.55 (principal values −2.32, −1.25 and −1.07), S2 −1.57 (principal values −2.45, −1.14 and −1.11), S3 −1.64 (principal values −2.43, −1.31 and −1.19).", "Where the gap without exact exchange is narrow or closed, as it is here, HSE06's electronic permittivity can be far off."]}, "run_times": {"this_property": ["HSE06 single point (16 atoms, 24 k-points): 29 s on 16 vCPUs (AMD EPYC).", "HSE06 DFPT permittivity and Born charges with their ground state (16 atoms, 24 k-points): 16 min on 32 vCPUs (AMD EPYC).", "Together these used 8.7 vCPU-hours."]}}